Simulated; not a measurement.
{"formula": "HfRh3", "space_group": "Pm-3m", "property": "magnetic order and moments", "units": {"net spin moment": "μB per formula unit"}, "notes": ["The measured volume is a single paper's, mostly at room temperature, and other papers' can differ from it by 1 or 2%.", "A hybrid's magnetic order is among a few collinear orders from r²SCAN's search.", "A ground state's net spin moment is of the spins alone.", "A ground state's magnetic order is among collinear orders.", "The starting structure is a measured one from the Crystallography Open Database, with 4 atoms in the primitive cell.", "A method without structure_from relaxed the crystal itself. Its time sums all of its runs on this crystal, with any search of magnetic orders. A method with structure_from starts from that ground state, whose runs its time leaves out, and so does one with relaxed_again_from, which then relaxes the crystal by its own method. Runs on elements and free atoms, which many crystals share, are mostly left out too. Machines differ, so like runs' times can differ severalfold. K-points are counted before symmetry."], "calculated": {"the local density approximation": [{"method": "LDA", "program": "our DFT code", "values": {"magnetic order": "none", "net spin moment": 0.0}, "volume_above_measured_percent": -3.6, "vCPU_hours": 0.12, "longest_run": "Our DFT code, LDA single point (8 atoms, 432 k-points, spin-polarised, light settings): 17 s on 4 vCPUs (AMD EPYC)"}], "GGAs": [{"method": "AM05", "program": "VASP 6.6.1", "values": {"magnetic order": "none", "net spin moment": 0.0}, "volume_above_measured_percent": -1.9}, {"method": "BLYP", "program": "our DFT code", "values": {"magnetic order": "none", "net spin moment": 0.0}, "volume_above_measured_percent": 7.6, "vCPU_hours": 0.12, "longest_run": "Our DFT code, BLYP relaxation (4 atoms, 3,456 k-points, 4 steps): 31 s on 4 vCPUs (Intel Xeon)"}, {"method": "PBE", "program": "our DFT code", "values": {"magnetic order": "none", "net spin moment": 0.0}, "volume_above_measured_percent": 2.7, "vCPU_hours": 0.11, "longest_run": "Our DFT code, PBE single point (8 atoms, 432 k-points, spin-polarised, light settings): 21 s on 4 vCPUs (AMD EPYC)"}, {"method": "PBEsol", "program": "our DFT code", "values": {"magnetic order": "none", "net spin moment": 0.0}, "volume_above_measured_percent": -1.3, "vCPU_hours": 0.13, "longest_run": "Our DFT code, PBEsol relaxation (4 atoms, 3,456 k-points, 4 steps): 27 s on 4 vCPUs (Intel Xeon)"}, {"method": "revPBE", "program": "our DFT code", "values": {"magnetic order": "none", "net spin moment": 0.0}, "volume_above_measured_percent": 4.2, "vCPU_hours": 0.12, "longest_run": "Our DFT code, revPBE single point (8 atoms, 7×7×7 k-mesh, spin-polarised, light settings): 20 s on 4 vCPUs (Intel Xeon)"}, {"method": "RPBE", "program": "our DFT code", "values": {"magnetic order": "none", "net spin moment": 0.0}, "volume_above_measured_percent": 4.7, "vCPU_hours": 0.24, "longest_run": "Our DFT code, RPBE single point (8 atoms, 432 k-points, spin-polarised, light settings): 42 s on 4 vCPUs (Intel Xeon)"}], "GGAs with dispersion forces": [{"method": "BEEF-vdW", "program": "VASP 6.6.1", "values": {"magnetic order": "none", "net spin moment": 0.0}, "volume_above_measured_percent": 3.8}, {"method": "optB86b-vdW", "program": "VASP 6.6.1", "values": {"magnetic order": "none", "net spin moment": 0.0}, "volume_above_measured_percent": 0.3}, {"method": "optB88-vdW", "program": "VASP 6.6.1", "values": {"magnetic order": "none", "net spin moment": 0.0}, "volume_above_measured_percent": 2.2}, {"method": "PBE+D3", "program": "our DFT code", "values": {"magnetic order": "none", "net spin moment": 0.0}, "volume_above_measured_percent": -0.3, "vCPU_hours": 0.14, "longest_run": "Our DFT code, PBE+D3 single point (8 atoms, 432 k-points, spin-polarised, light settings): 37 s on 4 vCPUs (Intel Xeon)"}, {"method": "rev-vdW-DF2", "program": "VASP 6.6.1", "values": {"magnetic order": "none", "net spin moment": 0.0}, "volume_above_measured_percent": 0.6}, {"method": "revPBE+D3", "program": "our DFT code", "values": {"magnetic order": "none", "net spin moment": 0.0}, "volume_above_measured_percent": -1.5, "vCPU_hours": 0.12, "longest_run": "Our DFT code, revPBE+D3 single point (8 atoms, 432 k-points, spin-polarised, light settings): 20 s on 4 vCPUs (AMD EPYC)"}, {"method": "rVV10", "program": "VASP 6.6.1", "values": {"magnetic order": "none", "net spin moment": 0.0}, "volume_above_measured_percent": 5.1}, {"method": "vdW-DF-cx", "program": "VASP 6.6.1", "values": {"magnetic order": "none", "net spin moment": 0.0}, "volume_above_measured_percent": -1.0}, {"method": "vdW-DF2", "program": "VASP 6.6.1", "values": {"magnetic order": "none", "net spin moment": 0.0}, "volume_above_measured_percent": 10.7}, {"method": "vdW-DF3-opt2", "program": "VASP 6.6.1", "values": {"magnetic order": "none", "net spin moment": 0.0}, "volume_above_measured_percent": 0.3}], "meta-GGAs": [{"method": "LAK", "program": "VASP 6.6.1", "values": {"magnetic order": "none", "net spin moment": 0.0}, "volume_above_measured_percent": 4.9}, {"method": "MS2", "program": "VASP 6.6.1", "values": {"magnetic order": "none", "net spin moment": 0.0}, "volume_above_measured_percent": -1.3}, {"method": "OFR2", "program": "VASP 6.6.1", "values": {"magnetic order": "none", "net spin moment": 0.0}, "volume_above_measured_percent": -1.0}, {"method": "revTPSS", "program": "VASP 6.6.1", "values": {"magnetic order": "none", "net spin moment": 0.0}, "volume_above_measured_percent": -1.2}, {"method": "r²SCAN", "program": "our DFT code", "values": {"magnetic order": "none", "net spin moment": 0.0}, "volume_above_measured_percent": 0.4, "vCPU_hours": 0.26, "longest_run": "Our DFT code, r²SCAN single point (8 atoms, 432 k-points, spin-polarised, light settings): 52 s on 4 vCPUs (AMD EPYC)"}, {"method": "r²SCAN", "program": "VASP 6.6.1", "values": {"magnetic order": "none", "net spin moment": 0.0}, "volume_above_measured_percent": 0.1}, {"method": "r²SCAN+D3", "program": "our DFT code", "values": {"magnetic order": "none", "net spin moment": 0.0}, "volume_above_measured_percent": -0.9, "vCPU_hours": 0.26, "longest_run": "Our DFT code, r²SCAN+D3 relaxation (4 atoms, 3,456 k-points, 4 steps): 40 s on 4 vCPUs (Intel Xeon)"}, {"method": "r²SCAN+D4", "program": "our DFT code", "values": {"magnetic order": "none", "net spin moment": 0.0}, "volume_above_measured_percent": -0.4, "vCPU_hours": 0.37, "longest_run": "Our DFT code, r²SCAN+D4 single point (8 atoms, 432 k-points, spin-polarised, light settings): 64 s on 4 vCPUs (Intel Xeon)"}, {"method": "r²SCAN+rVV10", "program": "our DFT code", "values": {"magnetic order": "none", "net spin moment": 0.0}, "volume_above_measured_percent": -0.7, "vCPU_hours": 0.29, "longest_run": "Our DFT code, r²SCAN+rVV10 single point (8 atoms, 432 k-points, spin-polarised, light settings): 35 s on 4 vCPUs (AMD EPYC)"}, {"method": "SCAN", "program": "VASP 6.6.1", "values": {"magnetic order": "none", "net spin moment": 0.0}, "volume_above_measured_percent": -1.4}], "hybrid functionals": [{"method": "B3LYP", "program": "our DFT code", "values": {"magnetic order": "none", "net spin moment": 0.0}, "volume_above_measured_percent": 3.8, "vCPU_hours": 2.3, "longest_run": "Our DFT code, B3LYP single point (4 atoms, 500 k-points, spin-polarised): 3.2 min on 16 vCPUs (Intel Xeon)"}, {"method": "HSE06", "program": "our DFT code", "values": {"magnetic order": "none", "net spin moment": 0.0}, "volume_above_measured_percent": -0.6, "vCPU_hours": 2.1, "longest_run": "Our DFT code, HSE06 relaxation (4 atoms, 500 k-points, 4 steps): 3.5 min on 16 vCPUs (Intel Xeon)"}, {"method": "HSE06+D3", "program": "our DFT code", "values": {"magnetic order": "none", "net spin moment": 0.0}, "volume_above_measured_percent": -4.3, "vCPU_hours": 1.3, "longest_run": "Our DFT code, HSE06+D3 relaxation (4 atoms, 500 k-points, 5 steps): 1.7 min on 16 vCPUs (AMD EPYC)"}, {"method": "HSEsol", "program": "our DFT code", "values": {"magnetic order": "none", "net spin moment": 0.0}, "volume_above_measured_percent": -3.0, "vCPU_hours": 1.7, "longest_run": "Our DFT code, HSEsol relaxation (4 atoms, 500 k-points, 5 steps): 2.2 min on 16 vCPUs (Intel Xeon)"}, {"method": "PBE0", "program": "our DFT code", "values": {"magnetic order": "none", "net spin moment": 0.0}, "volume_above_measured_percent": -0.5, "vCPU_hours": 2.5, "longest_run": "Our DFT code, PBE0 single point (4 atoms, 500 k-points, spin-polarised): 5.2 min on 16 vCPUs (Intel Xeon)"}, {"method": "r²SCAN0", "program": "our DFT code", "qualified_as": {"magnetic order": "undecided"}, "values": {"magnetic order": "none", "net spin moment": 0.0}, "volume_above_measured_percent": -1.8, "vCPU_hours": 18, "longest_run": "Our DFT code, r²SCAN0 single point (4 atoms, 1,372 k-points, spin-polarised): 14 min on 16 vCPUs (Intel Xeon)", "notes_on_the_results": {"notes": ["Our DFT code warns that on 864 points the run without spin is probably on a saddle, so the state without moments may lie lower there than is given."]}}, {"method": "r²SCANh", "program": "our DFT code", "values": {"magnetic order": "none", "net spin moment": 0.0}, "volume_above_measured_percent": -0.6, "vCPU_hours": 1.3, "longest_run": "Our DFT code, r²SCANh relaxation (4 atoms, 500 k-points, 4 steps): 94 s on 16 vCPUs (Intel Xeon)"}]}}